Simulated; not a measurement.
{"formula": "HgMnCl4", "space_group": "R-3m", "property": "magnetic ordering temperature, exchange couplings and magnons", "method": {"name": "r²SCAN+U+rVV10 (U = 1.7 eV on Mn) fit to collinear orders' energies, with a classical Monte Carlo", "program": "The DFT code and UppASD 6.0.2", "known_error": "On oxides and fluorides with a U it was mostly too low, and came within a quarter of the measured ordering temperature for 7 of 9 in our first test but only 1 of 11 in a second, where it gave 0.1 to 2 times the measured one, and it was far too high for a ferromagnetic iodide."}, "notes": ["These values belong to the calculated collinear order, which may well not be the real one, and another order would have others.", "The couplings are from the energies of collinear orders, with the relaxed crystal held. 14 runs were made, in cells of up to 24 atoms. The k-meshes have 15 to 49 points.", "The Curie–Weiss temperature is much rougher than an ordering temperature, and can have the wrong sign where couplings compete.", "A coupling's neighbours are the number of such pairs that an atom of its first site has, on average.", "With the same couplings, quantum spins S would have mean-field and Curie–Weiss temperatures (S + 1)/S times as large as these classical ones.", "With a U the couplings and magnons may still be too strong. Classical spins order too low, which can hide that in the temperature.", "The values leave out spin–orbit coupling.", "The remaining notes are on the crystal's structure and ground state.", "In our tests on five chlorides and bromides, the gap in r²SCAN with a U was up to 1.5 eV too narrow.", "r²SCAN+U+rVV10 can choose the wrong magnetic order, or give one to a crystal that really has none."], "caution": "Some of these results are doubtful; see the notes after them.", "structure": {"cell": {"a": 3.787, "c": 35.011}, "sites": [["Hg", "3a", 0, 0, 0], ["Mn", "3b", 0, 0, 0.5], ["Cl", "6c", 0, 0, 0.2051], ["Cl", "6c", 0, 0, 0.377]], "relaxed_in": "r²SCAN+U+rVV10 (U = 1.7 eV on Mn)", "starting_structure": "a calculated one, made by putting other elements into a structure from the Materials Project or the Crystallography Open Database and relaxing it with the learned potential PET-OMat"}, "values": {"curie_temperature_K": 8.8, "mean_field_temperature_K": 24, "curie_weiss_temperature_K": 24, "model_keeps_the_order": true, "magnon_bandwidth_meV": 3.7, "mean_spins_with_what_they_induce_μB": {"Mn": 5.0}, "chief_couplings": [{"pair": "Mn–Mn", "distance_Å": 3.79, "neighbours": 6, "J_meV": 1.16}, {"pair": "Mn–Mn", "distance_Å": 6.56, "neighbours": 6, "J_meV": -0.01}, {"pair": "Mn–Mn", "distance_Å": 7.57, "neighbours": 6, "J_meV": -0.13}]}, "ground_state": {"method": "r²SCAN+U+rVV10", "program": "dft", "energy_above_hull_meV_per_atom": 22, "magnetic_order": "ferromagnetic", "kind_of_order_is_decided_in_this_method": false}, "notes_on_the_results": {"notes": ["They are fitted to E = −Σ J e·e over pairs of unit vectors, so a positive J favours parallel spins. There are 4 couplings, out to 11.9 Å, which take in those of longer bonds. Of the couplings, 1 is too small to tell from none, and taken as none. The fit misses the energies by 0.00 meV per spin, where those energies span 4.6 meV per spin.", "All of one atom's couplings add up to: Mn +6.18 meV.", "In the model this order is stable against every small turn, so no spiral, canting or other order lies lower.", "In one direction its order has next to no stiffness, since its layers or chains are hardly coupled or since couplings cancel, and a lone layer or chain of such spins never quite orders. So the Monte Carlo's figure is only an estimate: the temperature at which the order spreads across the finite sample that was simulated, or across one of its layers. Whether and where the real crystal orders would depend on its anisotropy and on quantum fluctuations, which are left out.", "The magnons are from linear spin-wave theory without anisotropy, and some spins twist almost freely, at least in one direction, so no stiffness is given for the long waves.", "The remaining notes are on the crystal's structure and ground state.", "The magnetic order is undecided, since the lowest states are too close to rank with confidence."]}, "run_times": {"this_property": ["r²SCAN+U+rVV10 single point, 6 runs (12 atoms, spin-polarised): from 21 s (49 k-points) to 37 s (36 k-points) on 4 vCPUs (Intel Xeon), summing to 2.5 min.", "r²SCAN+U+rVV10 single point, 8 runs (24 atoms, spin-polarised): from 6 s to 23 s (both of those: 20 k-points) on 16 vCPUs, summing to 1.8 min.", "UppASD, classical Heisenberg Monte Carlo temperature scan with the model's ground state and spin waves (1 spin and 9 couplings per cell, supercells of some thousands of spins): 24 s on 16 vCPUs (AMD EPYC).", "Together these used 45 vCPU-minutes."]}}